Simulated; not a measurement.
{"step": "CH3C* → CH2C* + H*", "face": "W(110)", "about": "Part of a network of reactions for the thermal atomic layer deposition of W on itself. The slab was cut from the crystal at rev-vdW-DF2's lattice (a = 3.172 Å), and is 6.7 Å thick, with its lowest 50% of atoms held. In rev-vdW-DF2's tests of this slab with Cl, CO and an adatom, a finer k-mesh than the energies' moved an energy of adsorption by up to 0.04 eV (2.1%), a wider cell (where the site was the same) by 0.010 eV (0.5%), and more held layers by 0.02 eV (0.8%), where the percentages are of those energies' mean size.", "method": "Plane-wave PAW DFT in our DFT code. rev-vdW-DF2 made the structures and vibrations, from starts that learned potentials proposed, and r²SCAN+rVV10, optB88-vdW and RPBE are single points on those structures. optB88-vdW is close kin to rev-vdW-DF2, so their agreement shows little, and RPBE has no dispersion, so it binds large fragments too weakly. A star marks what is adsorbed. Each fragment is alone in its cell on a clean face, where a film that grows is crowded and rough. Energies are electronic, with no zero-point energy unless they say so. The slab is W64, with its lowest 32 atoms held, in a cell of 1.14 nm² by 22.5 Å, with a dipole correction. Its k-mesh is 3×3 for structures and 3×3 for energies, which are extrapolated from a Gaussian smearing of 0.2 eV. Each energy had a search for lower electronic states. rev-vdW-DF2's also tested for a magnet, and the other methods have spin only where it found one. Wavenumbers are with the slab held still, so by the reduced mass the stretch of a bond to one of its atoms is too low, by up to about half where that atom is much the lighter. Reactants and products are each at their lowest found, and apart, from runs that aren't among those timed here. Atoms count as bonded within 1.22 times the sum of their covalent radii plus 0.1 Å, and hollows of different stacking aren't told apart.", "search": "The learned potential PET-MAD began 18 scans and 40 guesses with the bonds half made, and refined the lowest, which it also tried at 24 other places. Another learned potential climbed from 32 copies of the lowest tops. DFT tried 4 of the lowest paths, and a lower one may exist. Moves between sites and conformers are taken to be faster than the step. One calculator jumped between all these structures, which is the likely cause of any warning on its trajectory's energy.", "known_errors": ["Against 15 barriers of small molecules on Ru, Rh, Ir and NiAl, derived from measurements (three are those of functionals that match molecular beams, one of them RPBE), the mean absolute error was 0.41 eV (46% of the mean size) in rev-vdW-DF2, 0.50 (55%) in r²SCAN+rVV10, 0.35 (39%) in optB88-vdW and 0.16 (18%) in RPBE. On average rev-vdW-DF2 put the 7 from the gas 0.56 eV (77%) too low, the 5 splittings on the surface 0.29 eV (31%) too low and the 3 recombinations 0.28 eV (22%) too high. In rev-vdW-DF2, 29 differences between them of over 0.2 eV (0.87 on average) were 58% off, and 86% had the right sign. So rev-vdW-DF2 missed our pass mark (0.2 eV and 25%, with differences under 50% off and 85% right in sign). RPBE met it. Trends between faces are barely tested. No measured case had a halogen, a precursor or a large ligand, or was on Mo or a silicide.", "A random 162 steps were searched again on PET-MAD alone, about three times as hard and from another seed. In rev-vdW-DF2 its top was over 0.1 eV lower (about 14% of a typical barrier) in 24, and that much higher in 11. Only 10 of the lower ones were converged saddles that lead to the products, and those were at most 0.5 eV lower.", "As a test of the program alone, VASP made r²SCAN+rVV10 single points on the same structures for 1099 steps of smaller fragments without spin. Its barriers differed from our DFT code's by a mean 0.004 eV (0.6% of their mean size), and by at most 0.03."], "outcome": "The top is a saddle that was converged on DFT's forces, with a negative curvature along its mode. DFT relaxations from its two sides gave the structures before and after it. Those could stop at 0.05 eV/Å, so either may be a shelf and no true minimum.", "top_above_the_reactants_eV": {"rev-vdW-DF2": 0.58, "r²SCAN+rVV10": 0.59, "optB88-vdW": 0.64, "RPBE": 0.72, "range": "0.14 eV, 22% of their mean size (0.06 eV without RPBE)"}, "reaction_energy_eV": {"rev-vdW-DF2": -0.08, "r²SCAN+rVV10": -0.2, "optB88-vdW": 0.02, "RPBE": 0.13, "range": "0.33 eV, 307% of their mean size (0.22 eV without RPBE)", "signs": "differ, but only by RPBE's"}, "rates": {"about": "By transition-state theory, at kT/h over the highest in free energy of the top and the two sides, with no tunnelling, diffusion or count of equivalent paths. Where two fragments meet, a constant is per site, and is to be multiplied by both coverages. The adsorbate's atoms vibrate harmonically on a rigid slab, with imaginary modes and those under 50 cm⁻¹ raised to that, which understates the entropy of what is loosely bound.", "°C": [200, 300, 400], "forward": {"rev-vdW-DF2_zero_point_change_to_the_top_eV": -0.13, "rev-vdW-DF2_prefactor_over_the_top_at_300_°C_per_s": "8.0e+11", "log10_rate_constant_per_s": {"rev-vdW-DF2": [7.0, 7.9, 8.5], "r²SCAN+rVV10": [6.9, 7.8, 8.4], "optB88-vdW": [6.4, 7.4, 8.1], "RPBE": [5.5, 6.6, 7.4], "range": [1.5, 1.3, 1.1], "range_without_RPBE": [0.6, 0.5, 0.4]}}, "backward": {"rev-vdW-DF2_zero_point_change_to_the_top_eV": 0.03, "rev-vdW-DF2_prefactor_over_the_top_at_300_°C_per_s": "1.4e+13", "log10_rate_constant_per_s": {"rev-vdW-DF2": [5.8, 7.1, 8.1], "r²SCAN+rVV10": [4.4, 6.0, 7.1], "optB88-vdW": [6.2, 7.5, 8.3], "RPBE": [6.5, 7.7, 8.5], "range": [2.1, 1.7, 1.4], "range_without_RPBE": [1.8, 1.5, 1.2]}}}, "in_rev-vdW-DF2": {"apart": {"CH3C*": "C to 4 W", "CH2C*": "C to 3 W; C to 2 W", "H*": "H to 3 W"}, "along_the_path": {"before": {"eV_against_the_top_on_the_structures_mesh": -0.58, "parting_C2–H4_Å": 1.1, "bonded": "C to 4 W"}, "top": {"eV_against_the_top_on_the_structures_mesh": 0.0, "parting_C2–H4_Å": 1.57, "bonded": "C to 3 W; C to 1 W; H to 1 W"}, "after": {"eV_against_the_top_on_the_structures_mesh": -0.56, "parting_C2–H4_Å": 2.78, "bonded": "C to 3 W; C to 1 W; H to 3 W"}}, "at_the_top": {"bonds_to_the_slab_Å": {"C1–W(s)": [2.1, 2.17, 2.17], "C2–W(s)": [2.39], "H4–W(s)": [1.83]}, "own_bonds_Å": {"C1–C2": 1.44, "C2–H3": 1.1, "C2–H5": 1.1}, "bader_charge_e": -1.1, "bader_charges_e": {"C1": -0.92, "C2": -0.11, "H3": 0.04, "H4": -0.17, "H5": 0.05}, "work_function_eV": {"clean": 5.02, "with_it": 4.73}, "d_band_centre_of_the_bonded_atoms_when_clean_eV": 0.0, "largest_move_of_a_slab_atom_Å": 0.1, "wavenumbers_cm-1": "942i 167 215 304 436 469 524 893 1029 1054 1187 1419 1692 2961 3031", "structure_Å": "C1 0.00 0.00 1.37; C2 -0.97 -0.42 2.35; H3 -1.55 0.35 2.87; H4 -2.28 -0.98 1.68; H5 -0.73 -1.28 2.98; W(s) -1.40 -1.06 0.09; W(s) 1.40 -1.03 0.07; W(s) 0.45 1.57 0.06"}}, "run_times": ["a search for a fragment's poses with the learned potential PET-MAD (69 atoms): 272 s on 16 vCPUs (Intel Xeon).", "a search for a step's saddles with the learned potential PET-MAD (69 atoms): 351 s on 16 vCPUs (AMD EPYC).", "rev-vdW-DF2 search for a saddle and its ends in our DFT code, with the learned potential PET-MAD choosing the steps, 2 runs (69 atoms): 1,438 to 1,451 s each on 16 vCPUs (AMD EPYC, Intel Xeon).", "rev-vdW-DF2 relaxation of a slab in our DFT code (64 atoms): 78 s on 16 vCPUs (Intel Xeon).", "rev-vdW-DF2 single point on a slab in our DFT code, with a search for lower electronic states, 3 runs (64 to 69 atoms): 35 to 337 s each on 16 vCPUs (AMD EPYC).", "r²SCAN+rVV10 single point on a slab in our DFT code, with a search for lower electronic states, 2 runs (64 to 69 atoms): 196 to 655 s each on 16 vCPUs (Intel Xeon).", "optB88-vdW single point on a slab in our DFT code, with a search for lower electronic states, 2 runs (64 to 69 atoms): 57 to 75 s each on 16 vCPUs (AMD EPYC).", "RPBE single point on a slab in our DFT code, with a search for lower electronic states, 2 runs (64 to 69 atoms): 36 to 40 s each on 16 vCPUs (AMD EPYC).", "searches for saddles and their ends with a learned potential, and not DFT (69 atoms): 9 s on one shared H100.", "rev-vdW-DF2 force constants of an adsorbate by finite differences in our DFT code (69 atoms): 965 s on 16 vCPUs (AMD EPYC)."]}